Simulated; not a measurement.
{"formula": "LiH2AsO4", "space_group": "Pna2_1", "property": "a calculation that gave no result", "of": {"calculation": "a switching path"}, "method": {"name": "a switching path, for the crystal as relaxed in r²SCAN", "program": "The DFT code for the ground state"}, "notes": ["The remaining notes are on the crystal's structure and ground state.", "The gap in r²SCAN is typically 20 to 30% too narrow, by our tests."], "structure": {"cell": {"a": 6.401, "b": 7.711, "c": 7.308}, "sites": [["Li", "4a", 0.0182, 0.2148, 0], ["H", "4a", 0.016, 0.8786, 0.0574], ["H", "4a", 0.0168, 0.3633, 0.3276], ["As", "4a", 0.1976, 0.5799, 0.1739], ["O", "4a", 0.0596, 0.0114, 0.5971], ["O", "4a", 0.0785, 0.3808, 0.2001], ["O", "4a", 0.0778, 0.691, 0.0097], ["O", "4a", 0.2191, 0.6864, 0.3694]], "relaxed_in": "r²SCAN", "starting_structure": "a measured one from the Crystallography Open Database"}, "ground_state": {"method": "r²SCAN", "program": "dft", "energy_above_hull_meV_per_atom": 5, "magnetic_order": "none"}, "notes_on_the_results": {"notes": ["The polarisation would be the change from a reference, a non-polar structure halfway to the reversed crystal, and each near one that DFT was given couldn't be relaxed, or changed too far as it relaxed. The search went on to far references, which take a large shear, or a shift of over 1.2 Å for some atom or 0.56 Å as a root mean square. Their paths' values are printed only for comparison, since a real crystal may well not switch by so long a route. A far one, in space group Pnma, lies 82.2 meV per atom above the crystal. Its unrelaxed path's barrier is 187 meV per atom, and it carries 48.4 μC/cm². Of three far references that were found, DFT was given only the nearest two."]}, "run_times": {"this_calculation": ["r²SCAN relaxation, unconverged (32 atoms, 36 k-points, 30 steps): 30 s on 16 vCPUs (AMD EPYC).", "r²SCAN relaxation, 5 runs (32 atoms): from 7 s (24 k-points, 2 steps) to 26 s (36 k-points, 16 steps) on 16 vCPUs (AMD EPYC), summing to 77 s.", "r²SCAN single point, 3 runs (32 atoms): from 10 s (126 k-points) to 12 s (168 k-points) on 16 vCPUs (AMD EPYC), summing to 32 s.", "The learned potential PET-OMat, screening of polarisation-switching paths (32 atoms, 3 paths): 45 s on 4 vCPUs (AMD EPYC).", "r²SCAN single point with band energies (32 atoms, 24 k-points, bands at 66 k-points): 13 s on 16 vCPUs (AMD EPYC).", "r²SCAN single point with band energies (32 atoms, 24 k-points, bands at 4 k-points): 10 s on 4 vCPUs (AMD EPYC).", "r²SCAN single point with Berry-phase polarisation, 11 runs (32 atoms, 4×4×4 k-mesh): 25 to 32 s each on 4 vCPUs (AMD EPYC), summing to 5.5 min.", "Together these used 66 vCPU-minutes."]}}